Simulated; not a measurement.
{"formula": "GaAlN2", "space_group": "P3m1", "property": "electric field gradients and quadrupole couplings", "method": {"name": "r²SCAN", "program": "dft", "known_error": "In our tests on 74 crystals, 83 quadrupole couplings of various elements lay typically 10% from the measured ones, and within 25% four times in five, though small ones can be far off."}, "notes": ["The gradients are for atoms at rest. Vzz is the tensor's principal value of largest size. A coupling is the size of eQVzz/h, for the isotope's tabulated quadrupole moment Q (Stone, IAEA, INDC(NDS)-0833, 2021). A site's number counts its element's sites in the structure's order.", "The remaining notes are on the crystal's structure and ground state.", "The gap in r²SCAN is typically 20 to 30% too narrow, by our tests."], "structure": {"cell": {"a": 3.143, "c": 5.093}, "sites": [["Ga", "1a", 0, 0, 0], ["Al", "1b", "1/3", "2/3", 0.498], ["N", "1a", 0, 0, 0.3852], ["N", "1b", "1/3", "2/3", 0.8698]], "relaxed_in": "r²SCAN", "starting_structure": "a calculated one from the Materials Project"}, "values": {"sites": {"Ga": {"Vzz_1e21_V_per_m2": 1.04, "asymmetry": 0.0, "isotope": "69Ga", "quadrupole_coupling_size_MHz": 4.29, "highest_NQR_line_MHz": 2.15}, "Al": {"Vzz_1e21_V_per_m2": 0.29, "asymmetry": 0.0, "Vzz_axis": "along c (towards a neighbouring N)", "isotope": "27Al", "quadrupole_coupling_size_MHz": 1.02, "highest_NQR_line_MHz": 0.306}, "N1": {"Vzz_1e21_V_per_m2": 1.71, "asymmetry": 0.0, "isotope": "14N", "quadrupole_coupling_size_MHz": 0.847, "highest_NQR_line_MHz": 0.636}, "N2": {"Vzz_1e21_V_per_m2": -1.42, "asymmetry": 0.0, "isotope": "14N", "quadrupole_coupling_size_MHz": 0.701, "highest_NQR_line_MHz": 0.526}}}, "ground_state": {"method": "r²SCAN", "program": "dft", "energy_above_hull_meV_per_atom": 8, "magnetic_order": "none"}, "notes_on_the_results": {"notes": ["By Löwdin's projections, Al's p orbital along the axis of Vzz holds 0.43 electrons, and the two across it 0.44 each on average. These counts move charge from anions to cations, so they compare only between sites with like neighbours, and to about 0.03 electron. So small an imbalance says little about the gradient."]}, "run_times": {"this_property": ["r²SCAN single point with electric field gradients (4 atoms, 972 k-points): 3 s on 4 vCPUs (AMD EPYC).", "r²SCAN single point (4 atoms, 972 k-points): 3 s on 4 vCPUs (AMD EPYC).", "Together these used 24 vCPU-seconds."]}}